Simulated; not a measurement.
{"formula": "CaZnGe2O6", "space_group": "C2/c", "property": "relaxed structure and formation energy", "method": {"name": "r²SCAN", "program": "dft", "known_error": "On oxides and halides in our tests, it missed measured formation enthalpies by 0.07 eV per atom and volumes by 1% on average. Its competing phases and elements may have used any of our builds. Put on one zero, their energies agreed within 0.13 meV per atom in nine of ten, but about one magnetic run in fifty ended in another state."}, "notes": ["A learned potential took the relaxation's first steps, and DFT finished it. No distortion of lower symmetry was looked for, except any that an order of spins or orbitals brings, so the crystal may be unstable against one.", "The hull is built from a list of measured and predicted phases of these elements, in the same method. Most of those were relaxed by a learned potential and then loosely by DFT, which in a few left the potential's cell as it was.", "A label such as O1 counts that element's sites, in the structure's order.", "A crystal with this formula and space group has been made, but this one began from another, predicted structure, and needn't have the same arrangement of atoms.", "The formation energy is relative to fcc Ca, hcp Zn, diamond Ge and O₂ molecules.", "The gap in r²SCAN is typically 20 to 30% too narrow, by our tests."], "values": {"formation_energy_eV_per_atom": -2.127, "energy_above_hull_meV_per_atom": 35, "cohesive_energy_eV_per_atom": 4.96, "band_gap_eV": 3.66, "gap_is_direct": false, "least_direct_gap_eV": 3.7, "density_g_per_cm3": 4.32, "volume_Å3_per_atom": 13.34, "magnetic_order": "none", "dimensions_of_bonding": 3, "is_polar": false, "nearest_neighbours_Å": {"Ge–O": 1.73, "Zn–O": 1.9, "Ca–O": 2.31}, "neighbours": {"Ca": "6 O (4 at 2.31 and 2 at 2.40 Å) [CaO₆ octahedron, angles 75 to 108°]", "Zn": "4 O (2 at 1.90 and 2 at 2.05 Å) [ZnO₄, with angles of 91, 97, 99 and 157°]", "Ge": "4 O at 1.73 to 1.78 Å [GeO₄ tetrahedron, angles 106 to 115°]", "O1": "1 Ge at 1.73 Å, 1 Zn at 1.90 Å (Ge–O–Zn 126°) and 1 Ca at 2.31 Å", "O2": "1 Ge at 1.75 Å, 1 Zn at 2.05 Å (Ge–O–Zn 125°) and 2 Ca at 2.31 and 2.40 Å", "O3": "2 Ge at 1.77 and 1.78 Å (134° apart)"}, "shortest_distances_of_other_pairs_Å": {"Ca–Zn": 3.08, "Zn–Ge": 3.23, "Ge–Ge": 3.26, "Ca–Ca": 3.55, "Ca–Ge": 3.56}, "lowest_mixture_of_other_formulas": [{"formula": "CaGe2O5", "space_group": "Pbam", "share_of_atoms": 0.4, "formation_energy_eV_per_atom": -2.285, "structure_is_from": "the Materials Project"}, {"formula": "Zn2GeO4", "space_group": "P4_122", "share_of_atoms": 0.35, "formation_energy_eV_per_atom": -1.753, "structure_is_from": "Alexandria"}, {"formula": "CaGeO3", "space_group": "I4_1/a", "share_of_atoms": 0.25, "formation_energy_eV_per_atom": -2.536, "structure_is_from": "the Materials Project"}], "energy_above_that_mixture_meV_per_atom": 35}, "measured": ["Measured: volume 12.01 Å³/atom (298 K, diffraction)."], "structure": {"cell": {"a": 10.105, "b": 9.946, "c": 5.667, "beta": 110.44}, "sites": [["Ca", "4e", 0, 0.1075, 0.25], ["Zn", "4e", 0, 0.7719, 0.25], ["Ge", "8f", 0.1907, 0.4185, 0.2034], ["O", "8f", 0.1127, 0.2657, 0.0893], ["O", "8f", 0.1245, 0.0842, 0.6749], ["O", "8f", 0.1369, 0.459, 0.4619]], "relaxed_in": "r²SCAN", "before_relaxation": {"source": "a calculated one from the Alexandria database", "space_group": "C2/c", "cell": {"a": 10.305, "b": 10.069, "c": 5.737, "beta": 110.59}, "sites": [["Ca", "4e", 0, 0.1085, 0.25], ["Zn", "4e", 0, 0.7709, 0.25], ["Ge", "8f", 0.1934, 0.4185, 0.2026], ["O", "8f", 0.1129, 0.2665, 0.0909], ["O", "8f", 0.1231, 0.0843, 0.6738], ["O", "8f", 0.1395, 0.4596, 0.4603]]}}, "notes_on_the_results": {"notes": ["Through its 6 O, Ca shares edges with 2 Ca and 3 Zn, and corners with 6 Ge. Through its 4 O, Zn shares edges with 3 Ca, and corners with 4 Ge. Through its 4 O, Ge shares corners with 3 Ca, 2 Zn and 2 Ge (Ge–O–Ge 134°).", "Another structure of this formula, a measured one (COD 2014615) in space group C2/c too but with its atoms arranged differently, lies 25 meV per atom below the crystal. That structure has a formation energy of −2.151 eV per atom and 12.0 Å³ per atom, and is listed with 20 atoms in its primitive cell. On its own mesh of k-points, that structure's gap is 3.3 eV in r²SCAN.", "The CaGe₂O₅ in the mixture lies 2 meV per atom below a measured form, which is in space group P-1 (COD 8103645).", "The Zn₂GeO₄ in the mixture lies 8 meV per atom below a measured form, which is in space group R-3 (COD 9014631).", "No moments survive from a start with parallel spins.", "The band gap is indirect, from a point near k = (0, 0.75, 0) to Γ. The least direct gap lies at Γ. Here k is in the reciprocal axes of the conventional cell."]}, "run_times": {"relaxation_and_ground_state": ["The learned potential PET-MAD, first guess at the structure, which DFT may not use (20 atoms): 17 s on 4 vCPUs (AMD EPYC).", "r²SCAN single point (20 atoms, 36 k-points, spin-polarised): 21 s on 4 vCPUs (AMD EPYC).", "r²SCAN single point (20 atoms, 144 k-points): 9 s on 16 vCPUs (AMD EPYC).", "r²SCAN relaxation (20 atoms, 36 k-points, 6 steps): 9 s on 16 vCPUs (AMD EPYC).", "r²SCAN single point with band energies, 2 runs (20 atoms, 36 k-points): 11 s (bands at 50 k-points) and 15 s (bands at 88 k-points) on 16 vCPUs (AMD EPYC).", "Together these used 14 vCPU-minutes."]}}